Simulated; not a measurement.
{"material": "amorphous Ta₂Ti₂O₉ on GaSb", "family": "amorphous insulators on silicon, germanium and other cubic channels", "design": {"channel": "GaSb", "host": "Ta", "guest": "Ti", "share": 0.5, "nitrogen": 0}, "what": "one cell of amorphous Ta₂Ti₂O₉", "formula": "Ta16Ti16O72", "method": "Quenched from the melt with the learned potential PET-MAD, which also gave the vibrations, and relaxed with its cell in r²SCAN (our DFT code). The gap with vibrations is from one snapshot, so its difference from the gap at rest is noisy. A gap is at Γ. It passes over one filled level for every 20 anions, and up to as many empty ones that are spread over fewer than ten atoms. The optical permittivity is from r²SCAN in VASP.", "check_against_measurements": {"summary": "This method failed its check, against internal photoemission from one group on 12 channels and photoemission from seven groups on silicon. Between channels, a change in the insulator's conduction edge over the channel's valence edge was 0.68 eV off (root mean square), where 0.5 was allowed and predicting no change gives 0.70. A change of insulator was 0.69 eV off for electrons, against 0.64, and 0.87 for holes, against 0.92. Without silica, both were about twice as far off as predicting no change. Against internal photoemission, the conduction edges of insulators other than silica lay 0.5 eV too low on silicon, on average, and 0.5 eV too high on germanium. Barriers for holes were 0.7 eV too high on average, and Al₂O₃'s and HfO₂'s on silicon 0.9 to 2.3 eV too high. Nine of the alloy channels weren't compared, SiGe among them. The channel's gap, which the barrier for electrons subtracts, is unchecked, as are the density, the permittivity and the bonds.", "properties": {}}, "caveats": ["By our own rule, a cell is partly crystallised if its cations' strongest Bragg peak is over half a perfect crystal's. Glassy ones have 0.15 to 0.4 of it, and some lie between.", "The hybrid's gaps of these glasses can miss those of real films by about 2 eV either way. Silica's is 9.9 eV against a measured 8.9 (Afanas'ev and Stesmans, 2000)."], "quench_ps": 14.1, "partly_crystallised": false, "density_g_cm3": 5.199, "optical_permittivity_zz": 4.329, "gap_ev": {"r2scan": 3.571, "hse06": 4.776, "dielectric_dependent_pbe0": 5.361, "dielectric_dependent_pbe0_with_vibrations": 5.239}, "cations": {"Ta": {"anions_around": 5.5, "median_bond_angstrom": 1.934}, "Ti": {"anions_around": 5.375, "median_bond_angstrom": 1.916}}, "largest_force_left_ev_angstrom": 0.056, "structure_from_learned_potential": {"lattice_angstrom": [[11.557, 0.0, 0.0], [0.0, 11.557, 0.0], [0.0, 0.0, 11.557]], "sites_fractional": [["O", 0.7585, 0.588, 0.4135], ["Ta", 0.433, 0.5365, 0.5806], ["Ti", 0.4997, 0.2985, 0.0071], ["Ta", 0.9701, 0.9426, 0.2516], ["O", 0.5176, 0.4629, 0.9687], ["O", 0.0858, 0.7991, 0.7062], ["O", 0.977, 0.7608, 0.2993], ["Ta", 0.8214, 0.2207, 0.2555], ["Ta", 0.8477, 0.2856, 0.644], ["O", 0.3037, 0.7989, 0.7411], ["O", 0.4804, 0.7326, 0.2979], ["O", 0.5536, 0.4775, 0.6712], ["Ta", 0.2283, 0.9373, 0.0703], ["Ti", 0.5197, 0.8332, 0.5173], ["O", 0.6693, 0.57, 0.8734], ["O", 0.881, 0.3011, 0.1216], ["O", 0.8653, 0.3922, 0.5299], ["O", 0.6807, 0.1516, 0.2278], ["Ti", 0.8402, 0.7393, 0.4307], ["O", 0.0902, 0.8961, 0.1429], ["Ti", 0.2423, 0.944, 0.7514], ["Ta", 0.6169, 0.4263, 0.8197], ["O", 0.1612, 0.6296, 0.5677], ["O", 0.656, 0.0588, 0.7849], ["O", 0.9978, 0.6638, 0.0268], ["O", 0.7647, 0.6665, 0.0554], ["O", 0.2327, 0.9749, 0.5885], ["O", 0.5626, 0.7274, 0.0508], ["O", 0.4402, 0.698, 0.5481], ["Ta", 0.3839, 0.2475, 0.5096], ["O", 0.234, 0.0956, 0.0616], ["O", 0.1932, 0.8163, 0.4213], ["Ti", 0.8181, 0.0404, 0.4823], ["O", 0.8659, 0.172, 0.824], ["O", 0.4207, 0.9189, 0.416], ["O", 0.5817, 0.9341, 0.1883], ["O", 0.357, 0.0499, 0.7868], ["Ta", 0.9552, 0.8902, 0.6857], ["O", 0.8712, 0.7951, 0.5792], ["O", 0.8539, 0.9164, 0.3788], ["O", 0.501, 0.1597, 0.5824], ["O", 0.8596, 0.8589, 0.1343], ["Ti", 0.8889, 0.4737, 0.3837], ["O", 0.1857, 0.5928, 0.3311], ["O", 0.1599, 0.4002, 0.9509], ["O", 0.0848, 0.0029, 0.3598], ["Ta", 0.235, 0.9763, 0.4241], ["O", 0.8597, 0.9134, 0.8136], ["O", 0.7529, 0.1616, 0.5985], ["Ta", 0.2047, 0.6691, 0.7172], ["O", 0.7586, 0.3734, 0.7473], ["O", 0.523, 0.5229, 0.4178], ["Ti", 0.6438, 0.067, 0.0941], ["O", 0.1607, 0.2951, 0.1688], ["O", 0.1931, 0.1996, 0.8377], ["O", 0.1214, 0.5989, 0.8362], ["O", 0.936, 0.0158, 0.5841], ["O", 0.7285, 0.7401, 0.2547], ["O", 0.9297, 0.4279, 0.928], ["Ta", 0.9054, 0.6877, 0.1526], ["O", 0.3471, 0.2714, 0.9716], ["O", 0.2961, 0.9716, 0.2556], ["O", 0.7874, 0.365, 0.3209], ["O", 0.2064, 0.9083, 0.9166], ["O", 0.6677, 0.9879, 0.5008], ["Ti", 0.4804, 0.4095, 0.2856], ["Ti", 0.3579, 0.2063, 0.8032], ["Ti", 0.7697, 0.0303, 0.8778], ["Ti", 0.1104, 0.6826, 0.4245], ["O", 0.6944, 0.3341, 0.9559], ["O", 0.0727, 0.0139, 0.7601], ["Ta", 0.1622, 0.4452, 0.2507], ["O", 0.5144, 0.3253, 0.1569], ["O", 0.9194, 0.0847, 0.2008], ["Ta", 0.8529, 0.2871, 0.9639], ["O", 0.894, 0.5509, 0.2322], ["Ta", 0.1788, 0.2507, 0.0148], ["O", 0.9558, 0.625, 0.4565], ["O", 0.4879, 0.2906, 0.3874], ["O", 0.533, 0.1356, 0.0228], ["Ta", 0.6174, 0.6352, 0.3359], ["O", 0.8693, 0.1629, 0.4024], ["O", 0.5081, 0.2906, 0.8245], ["Ti", 0.0443, 0.1625, 0.7997], ["O", 0.1166, 0.5186, 0.121], ["O", 0.333, 0.5625, 0.7078], ["O", 0.7733, 0.1277, 0.0129], ["O", 0.6895, 0.9346, 0.9948], ["O", 0.5242, 0.9164, 0.6472], ["O", 0.0061, 0.2564, 0.677], ["Ti", 0.6039, 0.0544, 0.631], ["O", 0.6506, 0.761, 0.4624], ["O", 0.3475, 0.4159, 0.5139], ["O", 0.596, 0.5379, 0.2003], ["Ti", 0.6172, 0.5865, 0.029], ["Ti", 0.0595, 0.5214, 0.9615], ["Ta", 0.4373, 0.8777, 0.244], ["O", 0.3224, 0.2629, 0.6668], ["O", 0.0344, 0.4105, 0.3491], ["O", 0.3633, 0.8428, 0.1012], ["O", 0.3303, 0.431, 0.2632], ["O", 0.0222, 0.2041, 0.9648], ["O", 0.2845, 0.1467, 0.4363], ["Ti", 0.694, 0.8114, 0.1027]]}, "structure_after_r2scan": {"lattice_angstrom": [[11.362, -0.394, -0.153], [-0.394, 11.625, -0.005], [-0.153, -0.005, 11.654]], "sites_fractional": [["O", 0.7476, 0.5832, 0.4056], ["Ta", 0.4291, 0.5368, 0.5775], ["Ti", 0.5127, 0.2927, 0.0105], ["Ta", 0.9715, 0.9509, 0.2578], ["O", 0.5227, 0.4563, 0.9638], ["O", 0.087, 0.8078, 0.7292], ["O", 0.9751, 0.765, 0.3073], ["Ta", 0.8552, 0.244, 0.2675], ["Ta", 0.846, 0.2891, 0.6414], ["O", 0.3103, 0.8008, 0.7556], ["O", 0.4752, 0.7355, 0.2964], ["O", 0.5463, 0.4817, 0.675], ["Ta", 0.2274, 0.9431, 0.0797], ["Ti", 0.5306, 0.8378, 0.5136], ["O", 0.6775, 0.5717, 0.8741], ["O", 0.8873, 0.304, 0.115], ["O", 0.8618, 0.3946, 0.526], ["O", 0.7137, 0.1553, 0.221], ["Ti", 0.8358, 0.7394, 0.4292], ["O", 0.0879, 0.8976, 0.1483], ["Ti", 0.235, 0.9362, 0.7657], ["Ta", 0.6212, 0.4273, 0.8167], ["O", 0.1457, 0.6641, 0.5703], ["O", 0.6473, 0.0563, 0.7869], ["O", 0.009, 0.6629, 0.0375], ["O", 0.767, 0.6692, 0.0588], ["O", 0.2322, 0.9506, 0.5854], ["O", 0.5625, 0.7226, 0.0429], ["O", 0.4485, 0.6974, 0.543], ["Ta", 0.3831, 0.2447, 0.5106], ["O", 0.2269, 0.0996, 0.0595], ["O", 0.2118, 0.8032, 0.3871], ["Ti", 0.8157, 0.0408, 0.4816], ["O", 0.8623, 0.1758, 0.8143], ["O", 0.4271, 0.9187, 0.4146], ["O", 0.5888, 0.9328, 0.1875], ["O", 0.3496, 0.0532, 0.7875], ["Ta", 0.9565, 0.8938, 0.6901], ["O", 0.8825, 0.7943, 0.5745], ["O", 0.8503, 0.9223, 0.3773], ["O", 0.5, 0.1592, 0.5838], ["O", 0.8632, 0.8621, 0.1363], ["Ti", 0.8698, 0.4792, 0.3818], ["O", 0.1611, 0.5572, 0.3616], ["O", 0.1749, 0.4103, 0.9626], ["O", 0.0927, 0.9887, 0.3707], ["Ta", 0.2471, 0.9625, 0.4299], ["O", 0.8519, 0.912, 0.8074], ["O", 0.7474, 0.1599, 0.5981], ["Ta", 0.2038, 0.6755, 0.7202], ["O", 0.7582, 0.3751, 0.7417], ["O", 0.5127, 0.5241, 0.4144], ["Ti", 0.6582, 0.069, 0.0991], ["O", 0.1516, 0.2865, 0.1648], ["O", 0.1917, 0.2143, 0.835], ["O", 0.126, 0.6015, 0.8414], ["O", 0.928, 0.0184, 0.59], ["O", 0.7271, 0.7419, 0.2547], ["O", 0.94, 0.4301, 0.9236], ["Ta", 0.9114, 0.6921, 0.1543], ["O", 0.3551, 0.2665, 0.97], ["O", 0.3105, 0.9834, 0.2474], ["O", 0.7665, 0.3659, 0.3161], ["O", 0.2056, 0.9104, 0.9235], ["O", 0.6595, 0.9814, 0.503], ["Ti", 0.4732, 0.4051, 0.286], ["Ti", 0.3566, 0.2088, 0.8008], ["Ti", 0.7663, 0.0263, 0.875], ["Ti", 0.1055, 0.6815, 0.4185], ["O", 0.6969, 0.3322, 0.9531], ["O", 0.0764, 0.0211, 0.7564], ["Ta", 0.1472, 0.4271, 0.255], ["O", 0.5096, 0.3249, 0.1573], ["O", 0.9417, 0.0973, 0.2162], ["Ta", 0.8567, 0.2863, 0.9598], ["O", 0.8948, 0.5557, 0.2326], ["Ta", 0.1848, 0.2555, 0.0116], ["O", 0.9472, 0.6211, 0.4539], ["O", 0.4879, 0.2921, 0.3897], ["O", 0.5439, 0.1346, 0.0293], ["Ta", 0.6048, 0.6394, 0.3304], ["O", 0.8727, 0.1708, 0.4148], ["O", 0.51, 0.2879, 0.82], ["Ti", 0.0404, 0.1688, 0.7924], ["O", 0.1182, 0.5141, 0.1332], ["O", 0.3195, 0.566, 0.6921], ["O", 0.7851, 0.1254, 0.0054], ["O", 0.6924, 0.9331, 0.9958], ["O", 0.5168, 0.913, 0.6451], ["O", 0.0072, 0.266, 0.6733], ["Ti", 0.5991, 0.055, 0.6317], ["O", 0.6608, 0.7589, 0.4601], ["O", 0.3425, 0.4093, 0.5118], ["O", 0.5839, 0.5411, 0.198], ["Ti", 0.6174, 0.5857, 0.0251], ["Ti", 0.0703, 0.5238, 0.9688], ["Ta", 0.4373, 0.8807, 0.2407], ["O", 0.3195, 0.2583, 0.6623], ["O", 0.9955, 0.369, 0.3219], ["O", 0.356, 0.8386, 0.1029], ["O", 0.3194, 0.4211, 0.2682], ["O", 0.0226, 0.2095, 0.9557], ["O", 0.285, 0.1361, 0.4366], ["Ti", 0.6958, 0.813, 0.104]]}, "run_times": ["r²SCAN and HSE06 on the channel's crystal in our DFT code (8 atoms): 64 s on 16 vCPUs (AMD EPYC).", "melt, quench and vibrations of the glass with PET-MAD, 6 runs (104 atoms): 1,567 to 2,513 s each on 4 vCPUs (AMD EPYC).", "r²SCAN relaxation of the glass in our DFT code, 6 runs (104 atoms): 155 to 322 s each on 16 vCPUs (AMD EPYC, Intel Xeon).", "levels of the glass in our DFT code, once with HSE06 and twice with dielectric-dependent PBE0, 6 runs (104 atoms): 269 to 443 s each on 16 vCPUs (AMD EPYC, Intel Xeon).", "melt and quench of the insulator on the channel with PET-MAD, 10 runs (256 atoms): 718 to 1,366 s each on 16 vCPUs (AMD EPYC, Intel Xeon).", "r²SCAN relaxation of the stack in our DFT code, 10 runs (256 atoms): 258 to 1,908 s each on 16 vCPUs (AMD EPYC, Intel Xeon)."]}